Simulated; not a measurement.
{"formula": "C6H12CaN4O9S2", "space_group": "P-1", "property": "relaxed structure and formation energy", "method": {"name": "r²SCAN+rVV10", "program": "dft", "known_error": "On molecular and organic crystals with hydrogen in our tests, none with a Hubbard U, it put 14 formation energies 0.1 eV per atom below their measured enthalpies, and made volumes 5% too small, on average. Its competing phases and elements may have used any of our builds. Put on one zero, their energies agreed within 0.13 meV per atom in nine of ten, but about one magnetic run in fifty ended in another state."}, "notes": ["The hull is built from a list of measured and predicted phases of these elements, in the same method. Most of those were relaxed by a learned potential and then loosely by DFT, which in a few left the potential's cell as it was.", "The formation energy leaves out zero-point energy, which matters with so much hydrogen, and in our tests those of compounds rich in N–H bonds lay 0.06 to 0.19 eV per atom below their measured enthalpies.", "An organic compound can lie far above the hull and still keep, since its bonds change only over high barriers.", "The groups are judged by their atoms' distances, and leave out bonds to metals.", "A label such as C1 counts that element's sites, in the structure's order.", "The formation energy is relative to fcc Ca, graphite, O₂ molecules, N₂ molecules, H₂ molecules and orthorhombic S₈.", "Our list of phases has no other structure of this formula, so none was compared.", "The gap in r²SCAN+rVV10 is typically 20 to 30% too narrow, by our tests."], "structure": {"cell": {"a": 5.866, "b": 9.164, "c": 12.787, "alpha": 76.14, "beta": 89.77, "gamma": 79.45}, "sites": [["Ca", "2i", 0.189, 0.0572, 0.2004], ["C", "2i", 0.1292, 0.4473, 0.1277], ["C", "2i", 0.2053, 0.448, 0.6478], ["C", "2i", 0.2243, 0.5802, 0.1021], ["C", "2i", 0.2929, 0.5822, 0.6253], ["C", "2i", 0.4616, 0.5308, 0.1197], ["C", "2i", 0.4659, 0.4632, 0.3797], ["O", "2i", 0.0289, 0.8608, 0.3262], ["O", "2i", 0.0785, 0.2211, 0.4497], ["O", "2i", 0.0967, 0.8114, 0.9404], ["O", "2i", 0.1009, 0.7913, 0.719], ["O", "2i", 0.1655, 0.2386, 0.9131], ["O", "2i", 0.1902, 0.8588, 0.1113], ["O", "2i", 0.2906, 0.8675, 0.5528], ["O", "2i", 0.449, 0.975, 0.3545], ["O", "2i", 0.4538, 0.974, 0.8816], ["N", "2i", 0.2948, 0.324, 0.1592], ["N", "2i", 0.3885, 0.3344, 0.6554], ["N", "2i", 0.4095, 0.6147, 0.3614], ["N", "2i", 0.4946, 0.378, 0.1524], ["H", "2i", 0.0497, 0.5639, 0.8755], ["H", "2i", 0.0296, 0.136, 0.603], ["H", "2i", 0.0312, 0.4266, 0.6586], ["H", "2i", 0.1505, 0.7676, 0.3403], ["H", "2i", 0.3364, 0.3915, 0.3966], ["H", "2i", 0.3439, 0.9065, 0.9049], ["H", "2i", 0.3732, 0.9393, 0.4217], ["H", "2i", 0.3536, 0.6949, 0.8187], ["H", "2i", 0.39, 0.2201, 0.6651], ["H", "2i", 0.3815, 0.0693, 0.8989], ["H", "2i", 0.3988, 0.4055, 0.8877], ["H", "2i", 0.4465, 0.9633, 0.6256], ["S", "2i", 0.0735, 0.7666, 0.0587], ["S", "2i", 0.1376, 0.7674, 0.6093]], "relaxed_in": "r²SCAN+rVV10", "before_relaxation": {"source": "a measured one from the Crystallography Open Database", "space_group": "P-1", "cell": {"a": 5.997, "b": 9.21, "c": 12.957, "alpha": 76.54, "beta": 89.26, "gamma": 79.06}, "sites": [["Ca", "2i", 0.1784, 0.0619, 0.1986], ["C", "2i", 0.1281, 0.4519, 0.1283], ["C", "2i", 0.2202, 0.4505, 0.6433], ["C", "2i", 0.221, 0.5826, 0.1023], ["C", "2i", 0.3025, 0.5823, 0.6252], ["C", "2i", 0.4503, 0.5323, 0.1173], ["C", "2i", 0.4612, 0.4631, 0.3773], ["O", "2i", 0.0238, 0.8655, 0.3249], ["O", "2i", 0.0625, 0.2258, 0.4453], ["O", "2i", 0.0955, 0.8087, 0.943], ["O", "2i", 0.1098, 0.7879, 0.7195], ["O", "2i", 0.1607, 0.2354, 0.9131], ["O", "2i", 0.1828, 0.8614, 0.1088], ["O", "2i", 0.29, 0.8667, 0.5556], ["O", "2i", 0.432, 0.9838, 0.3521], ["O", "2i", 0.46, 0.9757, 0.8778], ["N", "2i", 0.2885, 0.328, 0.1575], ["N", "2i", 0.4005, 0.3375, 0.6505], ["N", "2i", 0.4012, 0.612, 0.3614], ["N", "2i", 0.4841, 0.3812, 0.1488], ["H", "2i", 0.0267, 0.5486, 0.8743], ["H", "2i", 0.032, 0.1328, 0.6142], ["H", "2i", 0.0687, 0.4411, 0.6495], ["H", "2i", 0.1112, 0.7849, 0.3417], ["H", "2i", 0.3596, 0.3966, 0.3886], ["H", "2i", 0.3686, 0.9159, 0.899], ["H", "2i", 0.3778, 0.9513, 0.411], ["H", "2i", 0.3838, 0.6762, 0.8378], ["H", "2i", 0.3912, 0.2431, 0.6615], ["H", "2i", 0.3926, 0.0602, 0.8844], ["H", "2i", 0.4387, 0.408, 0.8926], ["H", "2i", 0.4726, 0.9705, 0.6281], ["S", "2i", 0.0717, 0.7686, 0.0585], ["S", "2i", 0.1461, 0.7658, 0.6113]]}}, "values": {"formation_energy_eV_per_atom": -0.783, "energy_above_hull_meV_per_atom": 192, "cohesive_energy_eV_per_atom": 4.53, "band_gap_eV": 4.97, "gap_is_direct": true, "least_direct_gap_eV": 4.97, "density_g_per_cm3": 1.97, "volume_Å3_per_atom": 9.64, "magnetic_order": "none", "covalent_groups_of_non_metals_per_formula_unit": {"C3H3N2O3S": 2, "H2O": 3}, "dimensions_of_bonding": 1, "is_polar": false, "nearest_neighbours_Å": {"O–H": 0.97, "N–H": 1.02, "C–H": 1.07, "C–N": 1.33, "C–C": 1.38, "O–S": 1.45, "Ca–O": 2.34}, "neighbours": {"Ca": "6 O at 2.34 to 2.44 Å and 1 N at 2.56 Å", "C1, C2, C5 and C6": "1 H at 1.07 to 1.08 Å, 1 N at 1.33 to 1.34 Å and 1 C at 1.38 to 1.41 Å (N–C–C 106 to 111°)", "C3 and C4": "2 C at 1.38 to 1.41 Å (105° apart) and 1 S at 1.73 to 1.74 Å", "O1, O8 and O9": "2 H at 0.97 to 0.99 Å (103 to 104° apart) and 1 Ca at 2.34 to 2.44 Å", "O2, O5 and O7": "1 S at 1.45 to 1.47 Å", "O3, O4 and O6": "1 S at 1.46 to 1.48 Å and 1 Ca at 2.36 to 2.40 Å", "N1": "1 C at 1.33 Å, 1 N at 1.35 Å (C–N–N 105°) and 1 Ca at 2.56 Å", "N2 and N4": "1 H at 1.02 Å, 1 C at 1.34 Å and 1 N at 1.35 Å (C–N–N 113°)", "N3": "1 C at 1.33 Å and 1 N at 1.35 Å (C–N–N 106°)", "H1, H3, H5 and H11": "1 C at 1.07 to 1.08 Å", "H2, H6, H10 and H12": "1 O at 0.97 to 0.98 Å, facing 1 O at 1.78 to 1.97 Å (O–H···O 155 to 169°)", "H4": "1 O at 0.99 Å, facing 1 N at 1.84 Å (O–H···N 171°)", "H7": "1 O at 0.98 Å, facing 1 O at 1.75 Å (O–H···O 169°)", "H8 and H9": "1 N at 1.02 Å, facing 1 O at 1.90 to 1.93 Å (N–H···O 148 to 157°)", "S1 and S2": "3 O at 1.45 to 1.48 Å and 1 C at 1.73 to 1.74 Å"}, "lowest_mixture_of_other_formulas": [{"formula": "(NH4)2SO4", "space_group": "Pna2_1", "share_of_atoms": 0.662, "formation_energy_eV_per_atom": -0.92, "structure_is_from": "the Materials Project"}, {"formula": "CaCO3", "space_group": "Pnma", "share_of_atoms": 0.147, "formation_energy_eV_per_atom": -2.484, "structure_is_from": "the Materials Project"}, {"formula": "C", "share_of_atoms": 0.147}, {"formula": "N2", "space_group": "P4_2/mnm", "share_of_atoms": 0.029, "formation_energy_eV_per_atom": -0.047, "structure_is_from": "the Materials Project"}, {"formula": "S", "share_of_atoms": 0.015}], "energy_above_that_mixture_meV_per_atom": 192}, "measured": ["Measured at 298 K: a = 5.997 Å, b = 9.210 Å, c = 12.957 Å, α = 76.54°, β = 89.26° and γ = 79.06° (Mezei and Raptis, New Journal of Chemistry, 2003; COD 7050592). The relaxed volume is 4.0% smaller. In the measured cell, the relaxed fractional coordinates put every atom but H within 0.12 Å of its measured place, and every H within 0.31 Å. A measured place of H is often rough, above all where it was found with X-rays, which hardly see H and put it too near the atom that it is bonded to.", "Measured: volume 10.04 Å³/atom (298 K, diffraction)."], "notes_on_the_results": {"notes": ["DFT reaches this structure both by itself and after a learned potential has taken the relaxation's first steps. No distortion of lower symmetry was looked for, except any that an order of spins or orbitals brings, so the crystal may be unstable against one.", "Through its 6 O and 1 N, Ca shares corners with 3 S. Through its 3 O, S1 shares corners with 2 Ca. Through its 3 O, S2 shares a corner with 1 Ca. That count leaves out C.", "The strongest bonds, judged by their lengths, form chains, and the shortest contact between those is O–H at 1.75 Å. Between atoms other than H it is O–O at 2.72 Å.", "The relaxed crystal is itself among the listed phases, and the Materials Project or the COD lists a sample in its space group.", "No moments survive from a start with parallel spins.", "The band gap is direct, at the zone-boundary point k = (0.5, 0, 0). Here k is in the reciprocal axes of the conventional cell."]}, "run_times": {"relaxation_and_ground_state": ["The learned potential PET-MAD, first guess at the structure, which DFT may not use (68 atoms): 50 s on 4 vCPUs (AMD EPYC).", "r²SCAN+rVV10 single point, 2 runs (68 atoms, spin-polarised): 19 s (18 k-points) and 25 s (24 k-points) on 16 vCPUs (AMD EPYC).", "r²SCAN+rVV10 relaxation, 4 runs (68 atoms): from 20 s (12 k-points, 6 steps) to 61 s (24 k-points, 12 steps) on 16 vCPUs (AMD EPYC), summing to 2.5 min.", "r²SCAN+rVV10 single point with band energies, 3 runs (68 atoms, 24 k-points): from 19 s (bands at 45 k-points) to 64 s (bands at 109 k-points) on 16 vCPUs (AMD EPYC), summing to 1.9 min.", "Together these used 84 vCPU-minutes."]}}